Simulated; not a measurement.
{"fragment": "SiBrCH3", "formula": "SiCH3Br", "face": "Mo₃Si(110)", "about": "Part of a network of reactions for the thermal atomic layer deposition of Mo3Si on itself. The slab was cut from the crystal at rev-vdW-DF2's lattice (a = 4.891 Å), and is 6.7 Å thick, with its lowest 44% of atoms held and Si outermost. In rev-vdW-DF2 it had the lowest surface energy of 15 endings of 5 low-index faces that aren't polar, each in its smallest cell, at chemical potentials midway between those of the film's equilibria with its two neighbouring solids. In rev-vdW-DF2's tests of this slab with Cl, CO and an adatom, a finer k-mesh than the energies' moved an energy of adsorption by up to 0.008 eV (0.5%), a wider cell (where the site was the same) by 0.005 eV (0.3%), and more held layers by 0.05 eV (3.1%), where the percentages are of those energies' mean size.", "method": "Plane-wave PAW DFT. rev-vdW-DF2 made the structures and vibrations, from starts that learned potentials proposed, and r²SCAN+rVV10, optB88-vdW and RPBE are single points on those structures. optB88-vdW is close kin to rev-vdW-DF2, so their agreement shows little, and RPBE has no dispersion, so it binds large fragments too weakly. A star marks what is adsorbed. Each fragment is alone in its cell on a clean face, where a film that grows is crowded and rough. Energies are electronic, with no zero-point energy unless they say so. The slab is Mo48Si24, with its lowest 32 atoms held, in a cell of 1.35 nm² by 25 Å, with a dipole correction. Its k-mesh is 2×2 shifted for structures and 3×3 shifted for energies, which are extrapolated from a Gaussian smearing of 0.2 eV. Each energy had a search for lower electronic states. rev-vdW-DF2's also tested for a magnet, and the other methods have spin only where it found one. Free molecules and solids were relaxed in rev-vdW-DF2 too, in cells and meshes of their own, and each method has one cutoff for them and the slab. Atoms count as bonded within 1.22 times the sum of their covalent radii plus 0.1 Å, and hollows of different stacking aren't told apart. Wavenumbers are with the slab held still, so by the reduced mass the stretch of a bond to one of its atoms is too low, by up to about half where that atom is much the lighter.", "search": "The learned potential PET-MAD relaxed 112 starts, which were made by docking it at random sites. It then tried 64 changes to the lowest. Another learned potential relaxed 144 more starts. DFT relaxed 5 of the proposed structures.", "known_errors": ["Against 9 binding energies of H, O and small molecules on Ru, Rh and Ir, derived from measurements, the mean absolute error was 0.33 eV (29% of the mean size) in rev-vdW-DF2, 0.49 (43%) in r²SCAN+rVV10, 0.33 (29%) in optB88-vdW and 0.29 (25%) in RPBE. In rev-vdW-DF2, all of them were too strong. RPBE's error is mostly that of NH₃ and two alkanes, which it binds too weakly or not at all. In rev-vdW-DF2, 7 differences between them of over 0.2 eV (0.61 on average) were 25% off, and 100% had the right sign. So rev-vdW-DF2 missed our pass mark (0.2 eV and 25%, with differences under 50% off and 85% right in sign). Trends between faces are barely tested. No measured case had a halogen, a precursor or a large ligand, or was on Mo or a compound.", "A random 75 early fragments were searched again, about three times as hard and from another seed. In rev-vdW-DF2 that found a state over 0.1 eV lower (3% of a mean formation energy) in 6 of them, by at most 0.8 eV. The larger ones among them had had about 50 to 65 starts on PET-MAD, where later ones have 112."], "first_starts_that_became_something_else_on_PET-MAD": {"SiCH3* + Br*": 19}, "formation_energy_eV": {"reaction": "CH4(g) + SiH4(g) + HBr(g) → SiBrCH3* + 3 H2(g)", "rev-vdW-DF2": -1.71, "r²SCAN+rVV10": -1.69, "optB88-vdW": -1.68, "RPBE": -0.82, "range": "0.89 eV, 60% of their mean size (0.03 eV without RPBE)", "signs": "agree"}, "in_rev-vdW-DF2": {"bonded": "Si to 1 Mo and 1 Si; Br to 1 Mo", "bonds_to_the_slab_Å": {"Si5–Si(s)": [2.36], "Si5–Mo(s)": [2.46], "Br6–Mo(s)": [2.82]}, "own_bonds_Å": {"C1–H2": 1.1, "C1–H3": 1.1, "C1–H4": 1.1, "C1–Si5": 1.88, "Si5–Br6": 2.42}, "bader_charge_e": -0.14, "bader_charges_e": {"C1": -0.71, "H2": 0.04, "H3": 0.03, "H4": 0.03, "Si5": 1.06, "Br6": -0.59}, "work_function_eV": {"clean": 4.7, "with_it": 4.47}, "d_band_centre_of_the_bonded_atoms_when_clean_eV": -0.28, "largest_move_of_a_slab_atom_Å": 0.14, "wavenumbers_cm-1": "58 62 84 105 142 161 205 240 297 680 744 762 1215 1390 1397 2941 3021 3038", "poses_and_their_eV_above_it_on_the_structures_mesh": [["Si to 1 Mo and 1 Si; Br to 1 Mo", 0.0], ["Si to 1 Mo and 1 Si; Br to 1 Mo", 0.16], ["Si to 1 Mo and 1 Si", 0.3], ["Si to 1 Mo and 2 Si; Br to 1 Mo", 0.32]], "structure_Å": "C1 0.00 0.00 3.29; H2 0.67 0.75 3.74; H3 -0.98 0.46 3.08; H4 -0.14 -0.83 4.00; Si5 0.71 -0.66 1.67; Br6 2.97 -1.22 2.32; Mo(s) -0.04 -1.56 -0.49; Si(s) 1.52 0.79 -0.01; Mo(s) 3.12 -1.30 -0.49"}, "doubts": ["Some of these results are doubtful; see the notes after them."], "notes_on_the_results": {"doubts": ["In DFT 1 of its 5 starts didn't stay whole, and the lowest of those became SiCH3* + Br*, so this minimum may be a high and short-lived one, whose energy is no guide to how strongly the face binds it."]}, "run_times": ["a search for a fragment's poses with the learned potential PET-MAD (78 atoms): 533 s on 16 vCPUs (AMD EPYC).", "relaxations with a learned potential, and not DFT (78 atoms): 22 s on one shared H100.", "rev-vdW-DF2 relaxation of a slab, 6 runs (72 to 78 atoms): 31 to 528 s each on 16 vCPUs (AMD EPYC).", "rev-vdW-DF2 single point on a slab, with a search for lower electronic states, 3 runs (72 to 78 atoms): 15 to 448 s each on 16 vCPUs (AMD EPYC).", "r²SCAN+rVV10 single point on a slab, with a search for lower electronic states, 2 runs (72 to 78 atoms): 108 to 213 s each on 16 vCPUs (AMD EPYC).", "optB88-vdW single point on a slab, with a search for lower electronic states, 2 runs (72 to 78 atoms): 43 to 85 s each on 16 vCPUs (AMD EPYC).", "RPBE single point on a slab, with a search for lower electronic states, 2 runs (72 to 78 atoms): 35 to 85 s each on 16 vCPUs (AMD EPYC).", "rev-vdW-DF2 force constants of an adsorbate by finite differences in the DFT code (78 atoms): 728 s on 16 vCPUs (AMD EPYC)."]}